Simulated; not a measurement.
{"formula": "Sr2Cr2OSe2F2", "space_group": "I4/mmm", "property": "altermagnetism and spin splitting", "method": {"name": "r²SCAN", "program": "dft", "known_error": "Its classing of a given order agreed with a second analysis for all 137 antiferromagnets in our tests, and r²SCAN overstated the largest splitting by 40% in the one metal that we set against photoemission (Yang et al., arXiv:2405.12575)."}, "notes": ["These values belong to the calculated collinear order, which may well not be the real one, and another order would have others.", "In the calculated order, spins are opposed in all of the Cr–Cr pairs at 2.88 Å and in none at 4.07 Å. The real crystal's pattern can be another.", "The remaining notes are on the crystal's structure and ground state.", "r²SCAN can choose the wrong magnetic order, or give one to a crystal that really has none.", "r²SCAN puts the magnetic metals Cr, Fe and Co too low in energy beside many of their compounds, so this crystal's energy above the hull may be too high."], "caution": "The crystal's structure or ground state is in some doubt; see the notes after the results.", "values": {"is_altermagnet": true, "largest_spin_moment_within_a_sphere_μB": 2.96, "wave_type": "d", "mean_splitting_in_the_top_1_eV_of_filled_states_eV": 0.129, "mean_splitting_in_the_bottom_1_eV_of_empty_states_eV": 0.39, "largest_splitting_in_those_filled_states_eV": 0.502, "is_clearly_below_other_sorts_of_order": false, "best_other_order_less_best_altermagnet_meV_per_magnetic_atom": 0.0}, "structure": {"cell": {"a": 4.075, "c": 18.973}, "sites": [["Sr", "4e", 0, 0, 0.1755], ["Cr", "4c", 0, 0.5, 0], ["O", "2a", 0, 0, 0], ["Se", "4e", 0, 0, 0.4026], ["F", "4d", 0, 0.5, 0.25]], "relaxed_in": "r²SCAN", "starting_structure": "a guess, made by putting other elements into a known structure and scaling its cell"}, "ground_state": {"method": "r²SCAN", "program": "dft", "energy_above_hull_meV_per_atom": 56, "magnetic_order": "antiferromagnetic"}, "notes_on_the_results": {"notes": ["It is an altermagnet, of d-wave type. No translation or inversion takes one spin's atoms to the other's, but a fourfold rotation does. So the two spins' bands are split, with a sign that changes across two surfaces through Γ. Of the orders that were searched, the best that isn't an altermagnet lies within 1 meV per Cr of it, which is too close to rank. That compares the best order of each sort on the structure and k-points of the search's rougher runs, and so leaves out what each gains by relaxing. The two oppose about the same shares of the near pairs of spins, so a list of orders by those shares may show them as one. An order that alternates from cell to cell is no altermagnet. For each of the 3 distinct ways to double the cell, the one that is most like this order was also run, with no atom moved from this order's own relaxed structure. The lowest of those, which alternates across the (001) planes, lies within 1 meV per Cr of it, which is too close to rank. The energy that is given for the best other order counts the lowest of the doubled cells too.", "The splittings leave out spin–orbit coupling, and are between each band and the same band of the other spin at its k-point. A mean splitting is over a mesh of 1,009 k-points that is skewed to keep off the planes where symmetry allows no splitting. The largest splitting found in the top 1 eV of the filled states is 0.50 eV, between −0.53 and −0.03 eV from the valence top, at a point near k = (0.2, 0, 1). Bands are paired in order of energy, which understates a splitting where they cross. Here k is in the reciprocal axes of the conventional cell.", "The remaining notes are on the crystal's structure and ground state.", "Without a U, the gap in r²SCAN of a compound with moments on an open d shell can be several times too narrow."]}, "run_times": {"this_property": ["r²SCAN single point with band energies (9 atoms, 243 k-points, bands at 504 k-points, spin-polarised): 27 s on 16 vCPUs (AMD EPYC).", "r²SCAN single point, 2 runs (spin-polarised): 16 s (9 atoms, 200 k-points) and 20 s (18 atoms, 100 k-points) on 4 vCPUs (AMD EPYC).", "r²SCAN single point, 2 runs (18 atoms, 100 k-points, spin-polarised): 12 to 18 s each on 16 vCPUs (AMD EPYC).", "Together these used 18 vCPU-minutes."]}}